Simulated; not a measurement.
{"formula": "Rb2K2HgAs2", "space_group": "R-3m", "property": "spin–orbit splittings at the band edges", "method": {"name": "r²SCAN with spin–orbit coupling", "program": "dft", "known_error": "In our tests on 11 semiconductors with no atom heavier than tellurium, r²SCAN's split-off energies were typically 5% under the measured ones (in Carrier and Wei, arXiv:cond-mat/0403409), while its gaps are usually too narrow, and its spin splittings have had only one test against measurement (Sakano et al., arXiv:1205.3005)."}, "notes": ["The bands, and so the gap, were made self-consistent with spin–orbit coupling, with no atom moved.", "The crystal has an inversion, which with time reversal keeps every level twofold, so no band's spins are split.", "Coordinates of k are in the reciprocal axes of the conventional cell.", "The remaining notes are on the crystal's structure and ground state.", "Without spin–orbit coupling, a narrow gap in r²SCAN+rVV10 of a compound of Sb, Te, Hg or Tl can be too wide as well as too narrow."], "values": {"r²SCAN_gap_without_the_coupling_eV": 1.05, "r²SCAN_gap_with_the_coupling_eV": 1.05, "valence_top_at": "zone-boundary point k = (0, 0.5, 1)", "conduction_bottom_at": "Γ", "valence_spin_splitting_meV": 0, "valence_spin_splitting_coefficient_α_eV_Å": 0, "conduction_spin_splitting_meV": 0, "conduction_spin_splitting_coefficient_α_eV_Å": 0}, "structure": {"cell": {"a": 5.876, "c": 27.571}, "sites": [["Rb", "6c", 0, 0, 0.3862], ["K", "6c", 0, 0, 0.2077], ["Hg", "3a", 0, 0, 0], ["As", "6c", 0, 0, 0.0902]], "relaxed_in": "r²SCAN+rVV10", "starting_structure": "a calculated one from the Open Quantum Materials Database"}, "ground_state": {"method": "r²SCAN+rVV10", "program": "dft", "energy_above_hull_meV_per_atom": 4, "magnetic_order": "none"}, "notes_on_the_results": {"notes": ["Without the coupling, neither edge is a threefold level that lies clear of the other bands, so no split-off energy is given."]}, "run_times": {"this_property": ["r²SCAN single point, 2 runs (7 atoms): 6 s (32 k-points) and 14 s (196 k-points) on 4 vCPUs (Intel Xeon).", "r²SCAN single point with band energies, 2 runs (7 atoms, 32 k-points): 12 s (bands at 40 k-points) and 12 s (bands at 19 k-points) on 4 vCPUs (Intel Xeon).", "r²SCAN+SOC single point with band energies (7 atoms, 32 k-points, with a search for the band edges over many further k-points): 9 s on 16 vCPUs (Intel Xeon).", "Together these used 5.3 vCPU-minutes."]}}